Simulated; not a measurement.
{"formula": "La6Pd13Zn4", "space_group": "Im-3m", "property": "pair of antisites", "of": {"defect": "Pd and Zn on each other's sites", "charge": 0}, "method": {"name": "r²SCAN supercell, relaxed in a fixed cell", "program": "dft", "known_error": "It wasn't checked against measurement; in our tests larger cells changed it by up to 0.52 eV, and may change it by more where the two atoms aren't neighbours or leave their sites."}, "notes": ["Two nearby atoms of unlike elements, from among La, Pd and Zn, were exchanged in a supercell of 69 atoms that repeats every 9.7 Å, and all atoms were relaxed in the fixed cell.", "An element's sites are numbered in the order in which the structure lists them."], "values": {"energy_to_exchange_two_nearby_atoms_eV": 0.91}, "structure": {"cell": {"a": 9.713}, "sites": [["La", "12e", 0.3046, 0, 0], ["Pd", "2a", 0, 0, 0], ["Pd", "24h", 0, 0.3286, 0.3286], ["Zn", "8c", 0.25, 0.25, 0.25]], "relaxed_in": "r²SCAN", "starting_structure": "a calculated one from the Materials Project"}, "ground_state": {"method": "r²SCAN", "program": "dft", "energy_above_hull_meV_per_atom": 0, "magnetic_order": "none"}, "notes_on_the_results": {"notes": ["The cheapest pair that stays exchanged is Pd2–Zn (2.66 Å), whose exchange takes 0.91 eV.", "The mean distance to the atoms that were nearest to each site goes from 2.76 to 2.68 Å with Zn on Pd2's site (5 Pd and 1 Zn, which end at 2.56 to 2.74 Å) and from 2.66 to 2.72 Å with Pd on Zn's site (1 Zn and 5 Pd, which end at 2.56 to 2.81 Å).", "A learned potential (PET-OMat) gave DFT its first guesses, and found no other low minimum by pushing the atoms around this pair, leaving aside any in which it goes back. Also relaxed: La–Pd2 (5.29 Å), 3.37 eV higher; La–Pd2 (4.78 Å), 3.61 eV higher. Part of that comparison is only on the relaxation's coarser k-points. La–Pd2 (3.02 Å), La–Pd2 (3.20 Å) and La–Pd1 (2.96 Å) don't count, since on relaxing one of the two atoms goes back to its own site. Further pairs were relaxed only with that potential, which puts Pd1–Zn (4.21 Å), La–Zn (3.47 Å), La–Pd1 (6.75 Å) and La–Pd1 (7.13 Å) higher, though it can misrank them, but can't rule out La–Pd2 (5.40 Å)."]}, "run_times": {"this_property": ["The learned potential PET-OMat, relaxations of a supercell with an antisite pair, 2 runs (69 atoms): 43 s (6 defect positions) and 80 s (5 defect positions) on 16 vCPUs (AMD EPYC).", "r²SCAN relaxation in a fixed cell, 9 runs (69 atoms, 16 k-points): from 76 s (4 steps) to 3.5 min (13 steps) on 16 vCPUs (AMD EPYC), summing to 19 min.", "r²SCAN single point, 17 runs: from 22 s (23 atoms, 300 k-points) to 4.0 min (69 atoms, 100 k-points) on 16 vCPUs, summing to 40 min.", "r²SCAN single point (23 atoms, 48 k-points): 23 s on 4 vCPUs (AMD EPYC).", "Together these used 16 vCPU-hours.", "Its runs, timed or not, include those on the perfect crystal."]}}